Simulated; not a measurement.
{"formula": "Ag2MgCoF6", "space_group": "P2_1/c", "property": "band gap", "method": {"name": "HSE06, without phonons or spin–orbit coupling", "program": "dft", "known_error": "In our tests on 44 magnetic insulators of 3d metals, HSE06 missed the measured gap, mostly an edge of absorption, by 0.7 eV on average, and was usually too wide."}, "notes": ["Excitations within a partly filled d shell can absorb light far below this gap.", "Coordinates of k are in the reciprocal axes of the conventional cell.", "The remaining notes are on the crystal's structure and ground state.", "r²SCAN+U can choose the wrong magnetic order, or give one to a crystal that really has none."], "caution": "The crystal's structure or ground state is in some doubt; see the notes after the results.", "structure": {"cell": {"a": 5.594, "b": 5.583, "c": 9.615, "beta": 125.43}, "sites": [["Ag", "4e", 0.2439, 0.0238, 0.7504], ["Mg", "2a", 0, 0, 0], ["Co", "2d", 0.5, 0, 0.5], ["F", "4e", 0.1757, 0.2273, 0.4563], ["F", "4e", 0.2296, 0.7223, 0.4594], ["F", "4e", 0.3263, 0.0149, 0.246]], "relaxed_in": "r²SCAN+U (U = 2.3 eV on Co)", "starting_structure": "a calculated one from the Alexandria database"}, "values": {"band_gap_eV": 3.24, "gap_type": "indirect, but nearly direct", "valence_top_at": "zone-boundary point k = (0.5, 0.5, −0.5)", "conduction_bottom_at": "Γ", "least_direct_gap_eV": 3.26, "least_direct_gap_at": "Γ", "sizes_of_the_largest_moments_within_atomic_spheres_μB": {"Co": 2.66}}, "ground_state": {"method": "r²SCAN+U", "program": "dft", "energy_above_hull_meV_per_atom": 2, "band_gap_eV": 2.31, "magnetic_order": "antiferromagnetic", "kind_of_order_is_decided_in_this_method": false}, "notes_on_the_results": {"notes": ["The remaining notes are on the crystal's structure and ground state.", "The magnetic order is undecided, since the lowest states are too close to rank with confidence.", "The gap depends on the order: in r²SCAN+U and on the same k-points, another state, with a net moment of 3.0 μB per formula unit, has a gap that is 0.07 eV narrower."]}, "run_times": {"this_property": ["HSE06 single point with band energies (20 atoms, 36 k-points, bands at 6 k-points, spin-polarised): 1.7 min on 16 vCPUs (AMD EPYC)."]}}